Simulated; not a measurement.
{"material": "amorphous SiO₂/largely crystalline HfO₂ with an oxide layer of 75% Zr and 25% Sc", "family": "dipole layers between amorphous silica and largely crystalline hafnia", "design": {"dopant": "Zr", "codopant": "Sc", "share": 25}, "added_cations_1e14_per_cm2": {"Sc": 1.81, "Zr": 5.44}, "method": "Learned potentials made this structure. NEP89 quenched the two films, and PET-MAD relaxed them, and then, with every mass set to 25 u, melted the middle of the stack at 5000 K, held it at 3200 K for 4.5 ps, cooled it to 1400 K in 9 ps and then to 100 K, and relaxed it. r²SCAN at 500 eV (PAW, Γ point, dipole correction) then relaxed it for up to 12 steps, towards 0.12 eV/Å. Atoms tagged 0 stayed where the potentials put them, and those tagged 2 moved as one body. The undoped stacks' and crystalline oxides' values were calculated beforehand in the DFT code, with the same PAW files. A threshold shift is the vacuum step of a blank, which is the same stack with a layer of HfO₂, less this stack's.", "check_against_measurements": "This method missed its check: for six elements, differences between mean shifts were 0.32 V off, where 0.25 was allowed and predicting no change gives 0.44. That supports a large change's direction, and not its size. The other quantities are unchecked. Measured with Sc alone, in other stacks: −0.05 V for a whole film of its oxide, with fixed charge taken out (Adachi et al., ECS Transactions 11(4), 157, 2007). No measured shift was compared for Zr.", "limits": "There is no silicon channel, gate metal or fixed charge, and the layer was put at the interface by hand. The potentials have no explicit long-range electrostatics. PET-MAD's energies favour large dipoles more than r²SCAN's do, so it probably exaggerates differences between layers. The slab's free faces can set its gap. The melt's height is fixed by an assumed volume for each oxide, which the added thickness mostly repeats.", "note": "This is one small glass. Its step scatters from glass to glass by 0.6 to 1.2 V, depending on the layer, so only the mean of many is a prediction. A state's shares are as the DFT code divides it among the atoms, and another division would give other shares.", "zero_of_the_shifts": "The blank only adds HfO₂ to HfO₂, which should shift nothing, yet its vacuum step lies 0.26 ± 0.05 V from that of the stack with no layer, for an unknown cause. So the zero of these shifts is unsure by about that much, and those from the blank were mostly more negative than the measured ones. This layer's mean shift is negative from the blank and positive from the stack with no layer, so the calculation doesn't show which way it moves a threshold.", "threshold_shift_of_all_cells_V": {"mean": -0.095, "standard_error": 0.066, "cells": 127, "mean_from_the_stack_with_no_layer": 0.167}, "r2SCAN": {"vacuum_step_hafnia_less_silica_eV": -1.744, "slab_gap_eV": 4.019, "highest_filled_state_shares": {"O": 0.95, "Si": 0.01, "Hf": 0.01, "Sc": 0.0, "Zr": 0.02}, "lowest_empty_state_shares": {"O": 0.42, "Si": 0.01, "Hf": 0.44, "Sc": 0.03, "Zr": 0.1}, "threshold_shift_V": -0.078, "largest_force_left_eV_per_angstrom": 0.076, "dopants": {"Sc": {"effective_coordination_number": 4.22, "oxygen_bond_angstrom": 2.056, "share_of_its_oxygens_on_Si": 0.6, "share_of_its_oxygens_on_Hf": 0.3}, "Zr": {"effective_coordination_number": 5.14, "oxygen_bond_angstrom": 2.066, "share_of_its_oxygens_on_Si": 0.5, "share_of_its_oxygens_on_Hf": 0.42}}, "Si_O_Si_bridges": 40, "oxygens_on_one_Si": 16, "O_O_bonds": 0}, "structure_from_the_learned_potentials": {"cell_angstrom": [10.5, 10.5, 29.0], "elements": "O O Si O O O O O O Si Si Si Si O O Si O Si O O O Si Si O O Si O O Si O O O O Si O Si Si O O Si O O O O O O O O Si O O O Si O O O O Si Si Si Si O Si Si O O O O O Si O O Hf O O Hf O Hf Hf O O O Hf Hf O O Hf O Hf O Hf O O O Hf O Hf O O O O O Hf O O O O O O O O O O O O O O O O Hf O O Hf Hf O O O Hf O O Hf Hf O O O Hf O O Hf Hf O Hf Hf Hf O Sc Zr Zr O O O Zr Sc O O O O O O O O O Zr O O Zr Zr", "tags": "11001001010010001110111011101010100111100110100101100101011000010011101021212121212121112222221211111221222211121111211111121122221122221221212211111111111111111111111", "positions_angstrom": [[7.22, 3.24, 9.702], [4.279, 8.539, 9.928], [0.344, 5.976, 6.192], [9.718, 9.804, 5.381], [3.263, 4.643, 14.404], [4.152, 6.838, 7.879], [7.251, 0.693, 5.265], [7.502, 1.772, 11.697], [0.529, 8.757, 7.499], [6.344, 0.935, 10.923], [0.458, 9.596, 8.871], [3.5, 6.407, 6.452], [2.507, 5.382, 13.112], [6.832, 5.11, 6.742], [0.654, 3.058, 7.924], [5.507, 4.121, 6.61], [6.866, 10.457, 9.735], [0.354, 8.95, 11.602], [8.359, 5.348, 9.23], [6.113, 8.684, 7.885], [1.603, 2.006, 10.465], [5.642, 3.464, 9.699], [5.39, 5.722, 11.97], [4.323, 5.068, 5.995], [9.979, 8.23, 12.73], [1.086, 10.094, 16.23], [5.293, 4.813, 10.584], [5.189, 3.599, 8.118], [0.514, 2.108, 9.24], [5.562, 2.706, 5.738], [3.815, 6.003, 12.364], [8.28, 10.356, 7.468], [9.006, 4.42, 11.589], [6.818, 10.139, 8.151], [4.544, 0.043, 5.348], [1.877, 1.014, 11.743], [1.682, 2.075, 14.72], [3.159, 0.037, 11.436], [10.09, 8.998, 10.114], [5.759, 1.071, 5.902], [3.595, 9.379, 7.499], [1.515, 4.528, 12.198], [2.043, 1.801, 13.148], [9.48, 6.137, 7.122], [3.023, 1.951, 15.658], [8.721, 3.647, 7.472], [3.735, 7.748, 5.49], [1.977, 9.42, 9.387], [0.486, 8.895, 5.865], [9.665, 2.7, 9.874], [6.28, 4.79, 13.002], [1.92, 6.02, 6.67], [4.563, 8.34, 8.303], [6.123, 7.182, 12.095], [1.916, 9.595, 5.42], [5.192, 2.017, 10.394], [0.292, 7.362, 5.296], [2.919, 9.133, 10.623], [7.449, 4.706, 14.17], [8.717, 0.44, 5.997], [3.476, 9.358, 5.871], [0.119, 4.393, 5.713], [10.071, 3.192, 6.707], [8.61, 3.942, 10.12], [9.642, 1.796, 5.995], [0.574, 0.648, 8.495], [1.873, 8.259, 11.568], [0.579, 0.039, 11.939], [8.811, 5.641, 13.996], [8.234, 5.179, 7.609], [5.984, 10.454, 12.228], [5.866, 0.78, 7.498], [6.601, 5.919, 22.208], [6.547, 3.119, 19.72], [4.852, 7.032, 21.917], [6.614, 6.914, 18.475], [6.599, 4.546, 23.681], [4.897, 4.291, 19.6], [1.353, 3.255, 23.309], [4.469, 0.46, 18.019], [3.102, 4.546, 23.679], [6.606, 0.423, 19.86], [8.352, 8.506, 23.304], [8.178, 9.597, 16.139], [1.354, 9.761, 21.722], [1.025, 0.151, 17.824], [8.313, 4.226, 19.61], [3.244, 3.107, 19.584], [3.1, 5.919, 22.206], [3.101, 9.796, 23.68], [10.102, 0.672, 22.204], [10.102, 4.549, 23.681], [3.102, 2.105, 23.735], [6.602, 7.355, 23.733], [1.385, 9.477, 19.616], [1.353, 4.51, 21.725], [10.148, 6.815, 18.314], [10.159, 5.633, 20.034], [5.217, 2.879, 17.514], [8.373, 2.742, 18.034], [6.587, 8.375, 19.848], [8.35, 4.51, 21.726], [8.352, 3.255, 23.308], [9.977, 8.36, 19.736], [10.102, 2.107, 23.733], [3.101, 7.355, 23.731], [4.852, 1.784, 21.918], [10.102, 7.358, 23.732], [10.07, 3.124, 19.937], [5.506, 2.294, 14.531], [3.095, 5.609, 20.049], [8.35, 9.76, 21.72], [1.362, 8.015, 18.194], [10.128, 0.396, 20.078], [8.643, 0.227, 17.943], [2.977, 0.339, 20.072], [8.351, 7.035, 21.917], [1.2, 2.758, 18.059], [6.625, 5.655, 20.117], [6.66, 1.563, 18.146], [3.181, 8.358, 19.823], [3.178, 4.068, 16.946], [10.072, 1.681, 18.51], [6.601, 0.67, 22.208], [10.279, 9.132, 15.872], [8.226, 3.249, 14.081], [10.101, 9.798, 23.674], [1.353, 8.506, 23.305], [4.851, 9.757, 21.723], [1.353, 1.787, 21.918], [8.331, 9.47, 19.588], [1.393, 4.187, 19.646], [4.853, 4.508, 21.723], [6.602, 2.105, 23.734], [6.602, 9.796, 23.679], [4.852, 8.503, 23.307], [6.506, 0.129, 16.612], [8.351, 1.786, 21.917], [3.101, 0.67, 22.209], [3.143, 6.897, 18.326], [1.351, 7.035, 21.916], [4.723, 9.642, 19.59], [10.101, 5.921, 22.209], [4.853, 3.254, 23.306], [5.293, 8.847, 14.629], [10.244, 4.271, 13.065], [4.77, 3.795, 15.57], [1.762, 5.266, 15.976], [7.98, 7.996, 14.874], [0.689, 0.919, 15.339], [7.885, 10.422, 14.269], [7.11, 1.621, 13.615], [4.542, 9.602, 16.292], [8.155, 8.208, 17.759], [2.986, 6.72, 16.361], [4.9, 8.297, 17.871], [1.347, 5.507, 18.133], [2.58, 9.61, 15.99], [10.406, 6.37, 16.281], [8.298, 5.694, 18.213], [6.534, 4.853, 15.508], [1.316, 6.228, 14.01], [3.148, 2.099, 17.755], [4.979, 5.734, 18.184], [0.848, 3.477, 14.83], [6.589, 8.754, 13.291], [9.894, 7.307, 14.543]]}, "structure_after_r2SCAN": {"cell_angstrom": [10.5, 10.5, 29.0], "elements": "O O Si O O O O O O Si Si Si Si O O Si O Si O O O Si Si O O Si O O Si O O O O Si O Si Si O O Si O O O O O O O O Si O O O Si O O O O Si Si Si Si O Si Si O O O O O Si O O Hf O O Hf O Hf Hf O O O Hf Hf O O Hf O Hf O Hf O O O Hf O Hf O O O O O Hf O O O O O O O O O O O O O O O O Hf O O Hf Hf O O O Hf O O Hf Hf O O O Hf O O Hf Hf O Hf Hf Hf O Sc Zr Zr O O O Zr Sc O O O O O O O O O Zr O O Zr Zr", "tags": "11001001010010001110111011101010100111100110100101100101011000010011101021212121212121112222221211111221222211121111211111121122221122221221212211111111111111111111111", "positions_angstrom": [[7.18, 3.137, 9.658], [4.266, 8.516, 9.926], [0.344, 5.976, 6.192], [9.718, 9.804, 5.381], [2.988, 4.433, 14.307], [4.152, 6.838, 7.879], [7.251, 0.693, 5.265], [7.308, 1.766, 11.756], [0.529, 8.757, 7.499], [6.246, 0.892, 10.894], [0.458, 9.596, 8.871], [3.5, 6.407, 6.452], [2.28, 5.145, 12.986], [6.832, 5.11, 6.742], [0.654, 3.058, 7.924], [5.507, 4.121, 6.61], [6.878, 10.443, 9.737], [0.315, 8.879, 11.548], [8.307, 5.31, 9.231], [6.113, 8.684, 7.885], [1.602, 1.952, 10.438], [5.6, 3.381, 9.67], [5.187, 5.578, 11.938], [4.323, 5.068, 5.995], [9.9, 8.142, 12.634], [0.781, 9.891, 16.03], [5.201, 4.692, 10.563], [5.189, 3.599, 8.118], [0.506, 2.104, 9.233], [5.562, 2.706, 5.738], [3.591, 5.806, 12.282], [8.28, 10.356, 7.468], [8.795, 4.353, 11.588], [6.818, 10.139, 8.151], [4.544, 0.043, 5.348], [1.831, 0.942, 11.698], [1.442, 1.865, 14.632], [3.125, -0.028, 11.452], [10.065, 8.94, 10.064], [5.759, 1.071, 5.902], [3.595, 9.379, 7.499], [1.316, 4.269, 12.068], [1.969, 1.704, 13.111], [9.48, 6.137, 7.122], [2.705, 1.666, 15.642], [8.721, 3.647, 7.472], [3.735, 7.748, 5.49], [1.972, 9.422, 9.387], [0.486, 8.895, 5.865], [9.66, 2.695, 9.886], [6.035, 4.68, 13.026], [1.92, 6.02, 6.67], [4.563, 8.34, 8.303], [5.891, 7.045, 12.006], [1.916, 9.595, 5.42], [5.102, 1.939, 10.317], [0.292, 7.362, 5.296], [2.895, 9.084, 10.618], [7.195, 4.601, 14.196], [8.717, 0.44, 5.997], [3.476, 9.358, 5.871], [0.119, 4.393, 5.713], [10.071, 3.192, 6.707], [8.538, 3.886, 10.09], [9.642, 1.796, 5.995], [0.574, 0.648, 8.495], [1.834, 8.189, 11.527], [0.533, -0.035, 11.884], [8.556, 5.501, 13.941], [8.234, 5.179, 7.609], [5.8, 10.386, 12.138], [5.866, 0.78, 7.498], [6.249, 5.696, 21.977], [6.232, 2.898, 19.574], [4.5, 6.809, 21.686], [6.28, 6.681, 18.209], [6.248, 4.323, 23.449], [4.566, 4.063, 19.353], [1.002, 3.032, 23.077], [4.194, 0.242, 17.839], [2.751, 4.323, 23.448], [6.283, 0.195, 19.66], [8.0, 8.282, 23.073], [7.87, 9.434, 15.959], [1.003, 9.537, 21.49], [0.714, -0.044, 17.612], [7.973, 4.014, 19.393], [2.892, 2.903, 19.466], [2.749, 5.696, 21.974], [2.749, 9.573, 23.449], [9.75, 0.449, 21.973], [9.75, 4.325, 23.45], [2.75, 1.882, 23.504], [6.25, 7.132, 23.502], [1.048, 9.266, 19.391], [1.001, 4.287, 21.493], [9.81, 6.608, 18.11], [9.807, 5.417, 19.824], [4.856, 2.711, 17.479], [8.024, 2.537, 17.828], [6.238, 8.143, 19.606], [7.998, 4.287, 21.494], [8.0, 3.032, 23.076], [9.634, 8.147, 19.516], [9.75, 1.884, 23.501], [2.749, 7.132, 23.499], [4.5, 1.56, 21.686], [9.75, 7.135, 23.501], [9.716, 2.909, 19.743], [5.227, 2.273, 14.595], [2.769, 5.411, 19.806], [7.998, 9.537, 21.489], [1.037, 7.804, 17.99], [9.788, 0.178, 19.859], [8.311, 0.022, 17.748], [2.617, 0.153, 19.806], [7.999, 6.811, 21.685], [0.866, 2.533, 17.902], [6.259, 5.444, 19.867], [6.317, 1.361, 17.975], [2.852, 8.156, 19.612], [2.814, 3.854, 16.867], [9.727, 1.482, 18.319], [6.25, 0.446, 21.976], [9.96, 8.942, 15.725], [7.922, 3.125, 14.171], [9.749, 9.575, 23.442], [1.001, 8.282, 23.073], [4.5, 9.534, 21.492], [1.001, 1.564, 21.686], [7.985, 9.241, 19.367], [1.056, 3.971, 19.437], [4.501, 4.285, 21.491], [6.251, 1.882, 23.502], [6.25, 9.573, 23.448], [4.5, 8.28, 23.075], [6.191, -0.003, 16.39], [8.0, 1.563, 21.685], [2.75, 0.446, 21.977], [2.817, 6.698, 18.105], [1.0, 6.812, 21.684], [4.406, 9.392, 19.366], [9.749, 5.697, 21.977], [4.501, 3.031, 23.075], [5.036, 8.738, 14.447], [10.063, 4.162, 13.007], [4.492, 3.782, 15.589], [1.414, 5.026, 15.836], [7.709, 7.865, 14.646], [0.397, 0.69, 15.105], [7.667, 10.322, 14.145], [6.808, 1.535, 13.639], [4.217, 9.462, 16.076], [7.81, 8.003, 17.536], [2.668, 6.47, 16.151], [4.557, 8.089, 17.633], [0.978, 5.298, 17.94], [2.252, 9.344, 15.792], [10.112, 6.195, 16.098], [7.976, 5.486, 18.001], [6.274, 4.846, 15.528], [0.989, 5.938, 13.827], [2.813, 1.84, 17.685], [4.658, 5.494, 17.896], [0.586, 3.256, 14.746], [6.361, 8.648, 13.13], [9.637, 7.17, 14.38]]}, "run_times": ["melt and quench of 2 cells with the learned potential PET-MAD, 64 runs (167 atoms): 2,352 to 5,204 s each on 4 vCPUs (AMD EPYC, Intel Xeon).", "r²SCAN relaxation, 128 runs (167 atoms): 99 to 1,208 s each on 16 vCPUs (AMD EPYC, Intel Xeon).", "HSE06 single point, 4 runs (167 atoms): 460 to 646 s each on 16 vCPUs (AMD EPYC)."]}